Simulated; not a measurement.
{"formula": "CuBSeS", "space_group": "Cc", "property": "vacancy", "of": {"defect": "S vacancy", "charge": 0}, "method": {"name": "r²SCAN supercell, relaxed in a fixed cell", "program": "dft", "known_error": "In 25 pure metals the vacancy's energy was 0.3 eV from the measured one on average and up to 1.1 eV off, and five vacancies other than O's in compounds with a gap were 0.2 to 1.1 eV too low; no alloy or metallic compound was checked, and of magnetic compounds only two oxides, whose O vacancies were 0.3 and 0.9 eV too high."}, "notes": ["It is in a supercell of 64 atoms that repeats every 10.3 Å.", "In the compound the chemical potential of S is at most its element's, and wherever it is lower, the vacancy costs less by as much.", "Only the neutral defect was calculated, though in a crystal with a gap a charged one may cost less.", "The remaining notes are on the crystal's structure and ground state.", "r²SCAN puts Cu's and Ag's filled d levels too high, so such a compound's gap is typically 0.6 to 1.1 eV too narrow, and can close."], "structure": {"cell": {"a": 7.272, "b": 7.272, "c": 5.846, "beta": 127.08}, "sites": [["Cu", "4a", 0, 0.137, 0], ["B", "4a", 0.0228, 0.385, 0.5011], ["Se", "4a", 0.165, 0.1479, 0.7502], ["S", "4a", 0.1161, 0.4019, 0.2516]], "relaxed_in": "r²SCAN", "starting_structure": "a calculated one from the Open Quantum Materials Database"}, "values": {"formation_energy_with_its_atom_put_in_its_element_eV": 3.11, "the_same_with_no_atom_moved_eV": 4.73, "element_as": "orthorhombic S₈ (space group Fddd)", "change_of_net_moment_muB": 0.0}, "ground_state": {"method": "r²SCAN", "program": "dft", "energy_above_hull_meV_per_atom": 35, "magnetic_order": "none"}, "notes_on_the_results": {"notes": ["Relaxing moves the nearest atoms: 2 B by 0.06 Å outwards on average; 2 Cu by 1.07 Å inwards on average. That counts only the distance from the site, and the whole move is up to 2.22 Å. The distances that shorten by 0.4 Å or more, to under 3.6 Å, are 1 Cu–Cu from 3.41 to 2.35 Å, 2 B–Cu from 3.45 to 2.11 Å, 1 Cu–Se from 4.05 to 2.51 Å, 1 Cu–Cu from 3.54 to 2.71 Å, 1 B–Cu from 3.48 to 2.24 Å, 1 Cu–S from 4.22 to 2.54 Å and 7 more, which may include new bonds.", "The crystal's gap in r²SCAN is 1.65 eV, and the vacancy leaves 2.0 empty states in it, about 0.6 eV above the valence band. Its filled levels lie in the valence band or near it, so any electrons that it frees lie that low, which doesn't rule out a deep donor.", "A learned potential (PET-OMat) gave DFT its first guess. It also pushed the atoms around this vacancy to look for other minima, and the lowest that it reached in that way led DFT to the form that counts. Such a search can miss a still lower one. Also relaxed: the same site from its first guess, 0.09 eV higher (its largest move is Cu's 2.08 Å and its shortest new contact is B–Cu at 2.08 Å)."]}, "run_times": {"this_property": ["The learned potential PET-OMat, relaxations of a supercell with a vacancy (63 atoms, 1 defect position): 41 s on 16 vCPUs (Intel Xeon).", "r²SCAN relaxation in a fixed cell, 4 runs (9 k-points): from 55 s (64 atoms, 4 steps) to 81 s (63 atoms, 8 steps) on 16 vCPUs, summing to 4.2 min.", "r²SCAN single point, 9 runs (63 atoms): from 30 s (9 k-points) to 95 s (9 k-points, spin-polarised) on 16 vCPUs (Intel Xeon), summing to 9.7 min.", "r²SCAN single point, 2 runs (8 atoms): 7 s (128 k-points) and 9 s (72 k-points) on 4 vCPUs (Intel Xeon 6975P-C).", "Together these used 3.9 vCPU-hours.", "Its runs, timed or not, include those on the perfect crystal, but not any shared ones behind its element's energy."]}}